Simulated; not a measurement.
{"formula": "Y2Ti2Co15", "space_group": "R-3m", "property": "orbital make-up of the electronic states", "method": {"name": "r²SCAN, with Löwdin's projections of the states", "program": "our DFT code", "known_error": "In our tests on 61 crystals, our DFT code and VASP agreed within 0.05 eV on a centre and 1 point on a share nine times in ten, but another choice of orbitals often changes a share by 10 to 60% of itself, and typically moves a centre by 0.1 eV, or by 0.3 for an early metal's d and 0.7 for a metal's p."}, "notes": ["Our DFT code projects the states on free atoms' orbitals, made orthogonal by Löwdin's method, and our own script averages over energy, so counts and shares are approximate.", "A shell's centre is the mean energy of the middle 80% of its filled states, over all its element's atoms, and its marks are the means around their 10% and 90% points. Its count includes its share of the bonds, so a formally empty shell has one too.", "Energies are from the Fermi level, and states are counted down to −12 eV, or −17 for Y 4d and Ti 3d. A shell may have gaps between its marks, so its centre is a mean and needn't be a level. Weight in a distant band can pull a mark far out, and the centre too.", "Densities of states are of both spins, and are converged to about 5%, except beside narrow peaks and in dips. Those at the Fermi level are averaged over about 0.1 eV, so beside a steep edge they take in its tail.", "The rest of the states lies in shells that aren't named, such as most elements' outer s, or in no orbital, as between the atoms. Most metals' empty p shells aren't projected on, so their neighbours' counts and shares take in part of that weight.", "The d shell of Y is wide enough to take in part of the neighbours' states, so its weight in the filled states and at the Fermi level can be too high.", "The remaining notes are on the crystal's structure and ground state.", "r²SCAN puts the magnetic metals Cr, Fe and Co too low in energy beside many of their compounds, so one that has been made can seem unstable, most of all where that element is among its competing phases.", "r²SCAN can give a metal moments that are too large, or that the real one lacks, and can choose the wrong order."], "values": {"filled_shells": {"Y 4d": {"electrons_per_atom": 2.4, "centre_eV": -2.66, "lower_mark_eV": -5.2, "upper_mark_eV": -0.5}, "Ti 3d": {"electrons_per_atom": 3.0, "centre_eV": -2.43, "lower_mark_eV": -4.7, "upper_mark_eV": -0.4}, "Co 3d": {"electrons_per_atom": 7.8, "centre_eV": -2.72, "lower_mark_eV": -4.5, "upper_mark_eV": -0.9}}, "states_at_the_fermi_level_per_eV_per_atom": 0.62, "mean_states_per_eV_per_atom_in_ranges_from_the_fermi_level": {"−1.5 to 0 eV": 0.88, "−0.3 to 0 eV": 0.76, "0 to 0.3 eV": 0.81, "0 to 1.5 eV": 1.13}, "shares_at_the_fermi_level_percent": {"Co 3d": 67, "Ti 3d": 12, "Y 4d": 7, "the rest": 13}, "states_at_the_fermi_level_per_eV_per_atom_of_its_element": {"Y 4d": 0.43, "Ti 3d": 0.72, "Co 3d": 0.53}}, "structure": {"cell": {"a": 8.354, "c": 12.286}, "sites": [["Y", "6c", 0, 0, 0.3533], ["Ti", "6c", 0, 0, 0.1047], ["Co", "9d", 0.5, 0, 0.5], ["Co", "18f", 0.2899, 0, 0], ["Co", "18h", 0.1686, 0.8314, 0.1822]], "relaxed_in": "r²SCAN", "starting_structure": "a calculated one from the Alexandria database"}, "ground_state": {"method": "r²SCAN", "program": "our DFT code", "energy_above_hull_meV_per_atom": 27, "magnetic_order": "ferrimagnetic"}, "notes_on_the_results": {"notes": ["Within 1.5 eV of the Fermi level the density of states, per eV and atom and averaged over about 0.1 eV, is highest (1.56) at +0.90 eV. Within 1.5 eV of the Fermi level it is lowest (0.62) at the Fermi level."]}, "run_times": {"this_property": ["Our DFT code, r²SCAN single point with density of states (19 atoms, 6×6×6 k-mesh, 11×11×11 k-mesh for the density of states, spin-polarised): 2.8 min on 16 vCPUs (Intel Xeon)."]}}